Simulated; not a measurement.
{"fragment": "CNH", "formula": "CHN", "face": "NbSi₂(10-12)", "about": "Part of a network of reactions for the thermal atomic layer deposition of NbSi2 on itself. The slab was cut from the crystal at rev-vdW-DF2's lattice (a = 4.810, c = 6.607 Å), and is 7.6 Å thick, with its lowest 52% of atoms held and Si outermost. In rev-vdW-DF2 it had the lowest surface energy, by only 1 to 3%, of 24 endings of 6 low-index faces that aren't polar, each in its smallest cell, at chemical potentials midway between those of the film's equilibria with its two neighbouring solids. In rev-vdW-DF2's tests of this slab with Cl, CO and an adatom, a finer k-mesh than the energies' moved an energy of adsorption by up to 0.006 eV (0.5%), a wider cell (where the site was the same) by 0.01 eV (1.0%), and more held layers by 0.03 eV (2.5%), where the percentages are of those energies' mean size.", "method": "Plane-wave PAW DFT. rev-vdW-DF2 made the structures and vibrations, from starts that learned potentials proposed, and r²SCAN+rVV10, optB88-vdW and RPBE are single points on those structures. optB88-vdW is close kin to rev-vdW-DF2, so their agreement shows little, and RPBE has no dispersion, so it binds large fragments too weakly. A star marks what is adsorbed. Each fragment is alone in its cell on a clean face, where a film that grows is crowded and rough. Energies are electronic, with no zero-point energy unless they say so. The slab is Nb27Si60, with its lowest 45 atoms held, in a cell of 1.53 nm² by 22.5 Å, with a dipole correction. Its k-mesh is 2×2 shifted for structures and 3×3 shifted for energies, which are extrapolated from a Gaussian smearing of 0.2 eV. Each energy had a search for lower electronic states. rev-vdW-DF2's also tested for a magnet, and the other methods have spin only where it found one. Free molecules and solids were relaxed in rev-vdW-DF2 too, in cells and meshes of their own, and each method has one cutoff for them and the slab. Atoms count as bonded within 1.22 times the sum of their covalent radii plus 0.1 Å, and hollows of different stacking aren't told apart. Wavenumbers are with the slab held still, so by the reduced mass the stretch of a bond to one of its atoms is too low, by up to about half where that atom is much the lighter.", "search": "The learned potential PET-MAD relaxed 40 starts, which were made by docking it at random sites. It then tried 16 changes to the lowest. Another learned potential relaxed 96 more starts. DFT relaxed 4 of the proposed structures.", "known_errors": ["Against 9 binding energies of H, O and small molecules on Ru, Rh and Ir, derived from measurements, the mean absolute error was 0.33 eV (29% of the mean size) in rev-vdW-DF2, 0.49 (43%) in r²SCAN+rVV10, 0.33 (29%) in optB88-vdW and 0.29 (25%) in RPBE. In rev-vdW-DF2, all of them were too strong. RPBE's error is mostly that of NH₃ and two alkanes, which it binds too weakly or not at all. In rev-vdW-DF2, 7 differences between them of over 0.2 eV (0.61 on average) were 25% off, and 100% had the right sign. So rev-vdW-DF2 missed our pass mark (0.2 eV and 25%, with differences under 50% off and 85% right in sign). Trends between faces are barely tested. No measured case had a halogen, a precursor or a large ligand, or was on Mo or a compound.", "A random 75 early fragments were searched again, about three times as hard and from another seed. In rev-vdW-DF2 that found a state over 0.1 eV lower (3% of a mean formation energy) in 6 of them, by at most 0.8 eV. The larger ones among them had had about 50 to 65 starts on PET-MAD, where later ones have 112."], "formation_energy_eV": {"reaction": "CH4(g) + NH3(g) → CNH* + 3 H2(g)", "rev-vdW-DF2": 1.17, "r²SCAN+rVV10": 1.41, "optB88-vdW": 1.14, "RPBE": 1.95, "range": "0.81 eV, 57% of their mean size (0.27 eV without RPBE)", "signs": "agree"}, "in_rev-vdW-DF2": {"bonded": "C to 1 Nb and 2 Si; N to 1 Nb and 1 Si", "bonds_to_the_slab_Å": {"C1–Si(s)": [1.86, 1.9], "C1–Nb(s)": [2.29], "N2–Si(s)": [1.86], "N2–Nb(s)": [2.35]}, "own_bonds_Å": {"C1–N2": 1.4, "N2–H3": 1.03}, "bader_charge_e": -2.15, "bader_charges_e": {"C1": -1.14, "N2": -1.4, "H3": 0.39}, "work_function_eV": {"clean": 4.98, "with_it": 4.77}, "d_band_centre_of_the_bonded_atoms_when_clean_eV": 0.59, "largest_move_of_a_slab_atom_Å": 0.47, "wavenumbers_cm-1": "311 429 463 514 687 701 1127 1266 3332", "poses_and_their_eV_above_it_on_the_structures_mesh": [["C to 1 Nb and 2 Si; N to 1 Nb and 1 Si", 0.0], ["C to 2 Nb and 1 Si; N to 1 Nb", 0.49], ["C to 1 Nb and 2 Si; N to 1 Nb and 1 Si", 0.51], ["C to 2 Nb and 1 Si; N to 2 Nb", 0.59]], "structure_Å": "C1 0.00 0.00 0.30; N2 1.23 -0.59 0.59; H3 1.84 -0.08 1.24; Nb(s) 1.28 0.32 -1.57; Si(s) -1.33 -0.90 -0.64; Si(s) -0.26 1.87 0.13; Si(s) 2.06 -2.00 -0.31"}, "run_times": ["a search for a fragment's poses with the learned potential PET-MAD (90 atoms): 159 s on 16 vCPUs (Intel Xeon).", "relaxations with a learned potential, and not DFT (90 atoms): 14 s on one shared H100.", "rev-vdW-DF2 relaxation of a slab, 5 runs (87 to 90 atoms): 33 to 144 s each on 16 vCPUs (AMD EPYC).", "rev-vdW-DF2 single point on a slab, with a search for lower electronic states, 3 runs (87 to 90 atoms): 16 to 503 s each on 16 vCPUs (AMD EPYC).", "r²SCAN+rVV10 single point on a slab, with a search for lower electronic states, 2 runs (87 to 90 atoms): 126 to 316 s each on 16 vCPUs (AMD EPYC).", "optB88-vdW single point on a slab, with a search for lower electronic states, 2 runs (87 to 90 atoms): 36 to 80 s each on 16 vCPUs (AMD EPYC).", "RPBE single point on a slab, with a search for lower electronic states, 2 runs (87 to 90 atoms): 31 to 43 s each on 16 vCPUs (AMD EPYC, Intel Xeon).", "rev-vdW-DF2 force constants of an adsorbate by finite differences in the DFT code (90 atoms): 237 s on 16 vCPUs (AMD EPYC)."]}